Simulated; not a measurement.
{"formula": "Cs2NaCu2Cl6", "space_group": "C2/m", "property": "magnetic ordering temperature, exchange couplings and magnons", "method": {"name": "r²SCAN linear response, with a classical Monte Carlo", "program": "The DFT code and UppASD 6.0.2"}, "notes": ["These values belong to the calculated collinear order, which may well not be the real one, and another order would have others.", "The spins are turned slightly, with all the electrons free to relax, and the energy is mapped on E = −Σ J e·e over pairs of unit vectors, so a positive J favours parallel spins.", "The response leaves out the U with which the crystal was relaxed.", "The Curie–Weiss temperature is much rougher than an ordering temperature, and can have the wrong sign where couplings compete.", "A coupling's neighbours are the number of such pairs that an atom of its first site has, on average.", "The remaining notes are on the crystal's structure and ground state.", "r²SCAN+U+rVV10 can choose the wrong magnetic order, or give one to a crystal that really has none."], "caution": "Some of these results are doubtful; see the notes after them.", "structure": {"cell": {"a": 13.01, "b": 7.179, "c": 7.588, "beta": 119.53}, "sites": [["Cs", "4i", 0.2306, 0, 0.7121], ["Na", "2a", 0, 0, 0], ["Cu", "4i", 0.4302, 0, 0.2884], ["Cl", "4i", 0.2435, 0, 0.2046], ["Cl", "8j", 0.0281, 0.252, 0.2866]], "relaxed_in": "r²SCAN+U+rVV10 (U = 3 eV on Cu)", "starting_structure": "a calculated one from the Alexandria database"}, "values": {"curie_temperature_K": null, "mean_field_temperature_K": 48, "curie_weiss_temperature_K": 48, "model_keeps_the_order": true, "magnon_bandwidth_meV": 99, "spin_wave_stiffness_meV_Å2": 79, "exchange_stiffness_pJ_per_m": 0.1, "mean_spins_with_what_they_induce_μB": {"Cu": 0.5}, "chief_couplings": [{"pair": "Cu–Cu", "distance_Å": 2.8, "neighbours": 1, "J_meV": 1.6}, {"pair": "Cu–Cu", "distance_Å": 5.5, "neighbours": 1, "J_meV": 0.05}, {"pair": "Cu–Cu", "distance_Å": 7.18, "neighbours": 2, "J_meV": 5.17}, {"pair": "Cu–Cu", "distance_Å": 7.43, "neighbours": 4, "J_meV": 0.18}]}, "ground_state": {"method": "r²SCAN+U+rVV10", "program": "dft", "energy_above_hull_meV_per_atom": 52, "magnetic_order": "ferromagnetic", "kind_of_order_is_decided_in_this_method": false}, "notes_on_the_results": {"notes": ["An oxide or a halide without a gap is often a false metal, whose couplings can be far from the real crystal's.", "In this calculation it is a metal.", "All of one atom's couplings add up to: Cu +12.3 meV. The model fades them out between 12 and 24 Å, and each sum is of the faded ones, though the chief couplings are given whole.", "In the model this order is stable against every small turn, so no spiral, canting or other order lies lower.", "In a classical Monte Carlo (UppASD) it orders at 19 K, against 48 K in mean field. In one direction the order has next to no stiffness, so the Monte Carlo's figure depends much on the shape of the sample that was simulated, and isn't given as a value.", "The magnons are from linear spin-wave theory without anisotropy. Their stiffness is the geometric mean of three principal values that run from 8.6 to 950 meV Å². The higher magnons would be broadened by the electrons' spin flips. The model holds these small moments at a fixed size, so its magnons may be far off.", "The response is on a k-mesh of 336 points, with a smearing of 0.1 eV.", "A metal's distant couplings converge slowly. In our test on 142 metals of up to 16 atoms, by the force theorem, a k-mesh 1.5 times as fine, with the couplings faded out by 36 Å, changed the mean-field temperature by a median 1%. It changed those stiffnesses and magnon speeds that we would give as values by a median 3%, and one in ten by over 14%, and it reversed the order's stability against small turns in 9 of the metals.", "The remaining notes are on the crystal's structure and ground state.", "The crystal's relaxation moved far from the starting structure.", "The magnetic order is undecided, since the lowest states are too close to rank with confidence.", "The ground state's Fermi level lies about 0.2 eV above a gap of about 0.6 eV, with 1 electron between them for every 11 atoms, and about 0.2 eV below a gap of about 3.5 eV, with 1 hole between them for every 11 atoms.", "The crystal comes out as a metal with its U, which suits insulators: a U favours moments, and an order of charges or orbitals that would open a gap can be missed."]}, "run_times": {"this_property": ["r²SCAN single point (11 atoms, 48 k-points, spin-polarised, light settings): 13 s on 4 vCPUs (AMD EPYC).", "r²SCAN single point with exchange couplings (11 atoms, 336 k-points, spin-polarised): 8.7 min on 16 vCPUs (Intel Xeon).", "UppASD, classical Heisenberg Monte Carlo temperature scan with the model's ground state and spin waves (2 spins and 367 couplings per cell, supercells of some thousands of spins): 86 s on 2 vCPUs (AMD EPYC).", "Together these used 2.4 vCPU-hours."]}}